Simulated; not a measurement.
{"material": "amorphous In₃₇Hf₂₅Ga₂₀Zn₁₈ oxide", "nominal_atomic_percent": {"Ga": 7.89, "Hf": 9.86, "In": 14.6, "O": 60.55, "Zn": 7.1}, "how_its_cells_were_made": "The learned potential PET-MAD-S 1.6 cooled 6 melts of about 99 atoms (starting temperature 3900 to 4500 K) at 85 to 98 K/ps, with its pressure corrected to DFT's, to 45% of their starting temperature, and then to 300 K in a few ps. VASP, in r²SCAN+rVV10 without spin, then relaxed each glass's atoms and volume at 0 K. Springs kept the hot anions from pairing. So fast a quench leaves more disorder than a real glass has, and the composition may really crystallise or unmix.", "cells": 6, "density": {"method": "The volume that VASP's r²SCAN+rVV10 gave after the learned potential's quench.", "known_error": "It was 4% from the measured density (root mean square) in 45 oxide glasses and dense films.", "g_per_cm3": 7.09}, "thermal_conductivity": {"method": "Calculated by the harmonic theory of Allen and Feldman, in r²SCAN+rVV10 without spin, by our plane-wave PAW DFT code. That relaxed each cell's atoms again at its volume, to 0.003 eV/Å, and found its force constants by perturbation theory, at 500 eV and Γ. They were interpolated to 4×4×4 wavevectors, with the long-ranged forces of the Born charges. A mode's diffusivity sums its couplings to the others by the heat flux, and we gave that sum's delta function a Gaussian's standard deviation of 0.97 to 1 meV, which is four spacings of the lower half of the modes. The modes have Bose–Einstein statistics, and the structure is frozen at every temperature. Anharmonicity, the long free paths of sound waves, any electrons' heat and a film's interfaces are left out.", "known_error": "It usually reads low, and it failed its check on films. For about 55 bulk oxide glasses at room temperature, it gave a median 0.8 of the measured value, and 0.65 to 1.1 for eight in ten. About a quarter of those were measured as diffusivities, which we multiplied by our own heat capacities. For 19 oxide and nitride films the median was 0.8 too, but that range was 0.5 to 1.6, and it predicted the changes between one laboratory's films no better than assuming none. In–Zn and In–Ga–Zn oxides read 0.45 to 0.75, and no oxide of Hf or Zr could be checked. Other temperatures are nearly unchecked, and the cold values can be much lower still, as Si₃N₄'s was at 100 K.", "numerical_tests": "In tests on three to fourteen oxide cells each, other k-points, a higher cutoff or HSE06 moved the value at 300 K by under 2%. Twice the atoms moved Al₂O₃'s by 2%, and SiO₂'s by −1 ± 8%. VASP's force constants, with our own sum, agreed within 3% in two cells.", "cautions": ["Some of these results are doubtful; see the notes after them."], "at_300_k_w_per_m_k": 0.776, "its_standard_error_over_the_cells": 0.01, "by_cell_at_300_k_w_per_m_k": {"1": 0.8, "2": 0.787, "3": 0.741, "4": 0.774, "5": 0.81, "6": 0.742}, "thermal_diffusivity_at_300_k_mm2_per_s": 0.306, "by_temperature_w_per_m_k": {"100 K": 0.424, "150 K": 0.561, "200 K": 0.658, "250 K": 0.727, "300 K": 0.776, "400 K": 0.835, "500 K": 0.867, "600 K": 0.886}, "notes_on_the_results": {"cautions": ["In cell 1, some interpolated modes away from Γ are imaginary, and are left out."]}}, "minimum_thermal_conductivity": {"method": "Cahill and Pohl's formula, for comparison, with the speeds of sound from Voigt's averages of VASP's r²SCAN+rVV10 elastic constants. For those a learned potential proposed how the ions follow a strain.", "known_error": "For about 75 oxides and nitrides, the value at 300 K was a median 1.0 times the measured one, and 0.7 to 1.6 for eight in ten. Such cells' Young's moduli average about a fifth under the measured ones, so the speeds are probably a tenth low.", "longitudinal_and_transverse_speeds_km_per_s": [4.89, 2.51], "at_300_k_w_per_m_k": 0.91, "at_high_temperature_w_per_m_k": 1.0}, "thermodynamics": {"method": "Our harmonic sums over the same r²SCAN+rVV10 modes of our DFT code, at constant volume.", "known_error": "They weren't checked against measurements. They leave out anharmonicity, expansion, the glass transition and the configurational entropy.", "heat_capacity_j_per_g_k": {"100 K": 0.161, "150 K": 0.233, "200 K": 0.288, "250 K": 0.329, "300 K": 0.358, "400 K": 0.395, "500 K": 0.416, "600 K": 0.428}, "vibrational_entropy_at_300_k_j_per_k_and_mole_of_atoms": 21.7, "zero_point_energy_mev_per_atom": 63.5}, "vibrations": {"method": "Our sums over the same harmonic r²SCAN+rVV10 modes and Allen–Feldman diffusivities of our DFT code, with the cells pooled. A participation ratio is 1 where all atoms share a mode's energy equally.", "known_error": "They weren't checked against measurements. In four cells of various glasses, VASP's wavenumbers agreed within about 5 cm⁻¹ (root mean square). So small a cell describes the lowest band poorly, and overstates a localised mode's participation ratio.", "columns": ["per cent of the modes", "their mean diffusivity in mm²/s", "per cent of the conductivity at 300 K", "their mean participation ratio at Γ", "per cent of the infrared intensity at Γ, by the Born charges of every cell"], "by_wavenumber_per_cm": {"0 to 50": [2.0, 0.775, 6.5, 0.15, 0.3], "50 to 100": [9.4, 0.438, 17.1, 0.27, 1.0], "100 to 150": [11.7, 0.372, 17.8, 0.31, 1.9], "150 to 200": [9.7, 0.341, 13.1, 0.36, 3.7], "200 to 250": [8.7, 0.269, 9.0, 0.37, 6.3], "250 to 300": [7.7, 0.225, 6.3, 0.35, 8.9], "300 to 350": [6.1, 0.216, 4.6, 0.3, 9.6], "350 to 400": [5.8, 0.225, 4.2, 0.26, 12.3], "400 to 450": [6.3, 0.257, 4.9, 0.28, 17.2], "450 to 500": [6.5, 0.269, 4.8, 0.27, 12.2], "500 to 550": [6.1, 0.249, 3.8, 0.26, 9.9], "550 to 600": [5.9, 0.239, 3.3, 0.25, 5.9], "600 to 650": [4.9, 0.218, 2.2, 0.21, 4.6], "650 to 700": [4.1, 0.195, 1.5, 0.17, 2.9], "700 to 750": [3.3, 0.11, 0.6, 0.11, 1.9], "750 to 800": [1.6, 0.069, 0.2, 0.07, 1.2], "800 to 850": [0.3, 0.008, 0.0, 0.02, 0.3]}}, "dielectric_response": {"method": "Perturbation theory in r²SCAN+rVV10 by our DFT code, on a shifted 2×2×2 mesh, with the ions' part from the harmonic modes at Γ. One soft mode can dominate that part in a cell, so these are medians over every cell.", "known_error": "These weren't themselves checked against measurements. In 356 oxide cells both constants were a median 2% above those of a method in VASP, whose static constant erred by about 25% against measured oxides. That one was 1.6 to 1.8 times too high for five of nine films with much La or Zr, and only 0.4 to 0.6 of the four highest measured constants, those of Nb₂O₅, SrTa₂O₆, LaLuO₃ and a bismuth borate.", "electronic_dielectric_constant": 4.15, "static_dielectric_constant": 17.1, "mean_born_charges_e": {"Ga": 3.01, "Hf": 4.86, "In": 3.29, "O": -2.23, "Zn": 2.17}}, "run_times": ["r²SCAN+rVV10 relaxation, perturbation theory with a field and Allen–Feldman sums in our DFT code, 6 runs (96 to 104 atoms): 608 to 869 s each on 16 vCPUs (AMD EPYC)."]}